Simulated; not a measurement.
{"series": "Capture at the (0/-1) level of Ti_Hf in Hf₀.₅Zr₀.₅O₂ in hafnia's polar orthorhombic form, with Hf and Zr in alternate (001) planes, alone and with a neighbouring defect", "what_changes": "the neighbour", "about": "These values are gathered from the members' own records, and the series may have further members that aren't given here. A pair of members is compared in the methods that have both. The methods disagree on it if two put it in opposite orders, each by more than any stated margin, and it's otherwise too close to tell if one is within that margin. Signs are counted likewise. A percentage is null where the mean size is within the margin. Agreement between methods doesn't show that they're right.", "quantities": [{"quantity": "the level above the valence band, in eV", "methods_and_checks": ["DFT, in supercells of 120 to 224 sites, with the screened hybrid HSE06, r²SCAN with 1/ε∞ of exact exchange (DD-r²SCAN), the middle-range hybrid HISS and plain r²SCAN. Each has its own band edges and its own curves, along the line between the two charges' minima. A small v is a vacancy. HSE06's levels passed their lab check, missing 55 measured ones, mostly in Si, Ge and GaN, by 0.13 eV on average (10% of the gap), while HISS's and r²SCAN's failed it. HSE06's differences within a host missed by 0.14 eV, nearly their own mean size, its only three in oxides were about 0.4 eV too shallow, and no gate oxide or silicon nitride was checked."], "members": [{"member": "Ti_Hf", "HSE06": 3.7, "DD-r²SCAN": 3.98, "HISS": 3.89}, {"member": "F_O–Ti_Hf", "note": "It lies on site 2 of O's 4 kinds (2 Hf and 1 Zr at a mean 2.11 Å in the crystal).", "HSE06": 4.82, "DD-r²SCAN": 5.1, "HISS": 5.35, "r²SCAN": 3.98}, {"member": "Mg_Hf–Ti_Hf", "note": "-1 is never the stable charge. Its own record has further notes. Its 0 is a form that was reached from a neighbouring charge, 0.55 eV (10% of the gap) under the search's, and other members may have such a form uncounted."}, {"member": "Al_Hf–Ti_Hf", "note": "Its own record has further notes. The search for starts, in HSE06 or r²SCAN, met a state well under its own lowest Al_Hf–Ti_Hf(0), at this charge or another, in which the host had rearranged further or another defect had formed. That state wasn't taken as a start.", "HSE06": 1.11, "DD-r²SCAN": 1.54, "HISS": 1.66, "r²SCAN": 0.45}, {"member": "Al_Zr–Ti_Hf", "note": "Its own record has further notes. The search for starts, in HSE06 or r²SCAN, met a state well under its own lowest Al_Zr–Ti_Hf(0), at this charge or another, in which the host had rearranged further or another defect had formed. That state wasn't taken as a start.", "HSE06": 0.98, "r²SCAN": 0.32}, {"member": "Sc_Hf–Ti_Hf", "note": "Its own record has further notes. The search for starts, in HSE06 or r²SCAN, met a state well under its own lowest Sc_Hf–Ti_Hf(0), at this charge or another, in which the host had rearranged further or another defect had formed. That state wasn't taken as a start.", "HSE06": 0.82, "DD-r²SCAN": 1.23, "HISS": 1.34, "r²SCAN": 0.18}, {"member": "Ga_Hf–Ti_Hf", "note": "Its own record has further notes. The search for starts, in HSE06 or r²SCAN, met a state well under its own lowest Ga_Hf–Ti_Hf(0), at this charge or another, in which the host had rearranged further or another defect had formed. That state wasn't taken as a start.", "HSE06": 0.97, "DD-r²SCAN": 1.32, "r²SCAN": 0.32}, {"member": "Ti_Hf–Y_Hf", "note": "Its own record has further notes. The search for starts, in HSE06 or r²SCAN, met a state well under its own lowest Ti_Hf–Y_Hf(0), at this charge or another, in which the host had rearranged further or another defect had formed. That state wasn't taken as a start.", "HSE06": 0.74, "DD-r²SCAN": 1.12, "HISS": 1.19, "r²SCAN": 0.14}, {"member": "La_Hf–Ti_Hf", "note": "Its own record has further notes. The search for starts, in HSE06 or r²SCAN, met a state well under its own lowest La_Hf–Ti_Hf(0), at this charge or another, in which the host had rearranged further or another defect had formed. That state wasn't taken as a start.", "HSE06": 0.82, "DD-r²SCAN": 1.2, "HISS": 1.27, "r²SCAN": 0.22}, {"member": "La_Zr–Ti_Hf", "note": "Its own record has further notes. The search for starts, in HSE06 or r²SCAN, met a state well under its own lowest La_Zr–Ti_Hf(0), at this charge or another, in which the host had rearranged further or another defect had formed. That state wasn't taken as a start.", "HSE06": 0.88, "DD-r²SCAN": 1.24, "HISS": 1.31, "r²SCAN": 0.28}]}, {"quantity": "the mean of the two charges' relaxation energies, in eV"}, {"quantity": "the classical barrier to capturing an electron, in eV, where the level is in the gap and the curves give one under 2.5", "methods_and_checks": ["DFT, in supercells of 120 to 224 sites, with the screened hybrid HSE06, r²SCAN with 1/ε∞ of exact exchange (DD-r²SCAN), the middle-range hybrid HISS and plain r²SCAN. Each has its own band edges and its own curves, along the line between the two charges' minima. A small v is a vacancy. These missed their lab check: half of 16 in HSE06 were 0.12 to 2.3 eV where the measured activation energy is under 0.09, so a high one doesn't show that the real capture is slow."], "members": [{"member": "Ti_Hf", "note": "DD-r²SCAN's and r²SCAN's rest on an extended curve.", "r²SCAN": 0.03}, {"member": "F_O–Ti_Hf", "note": "It lies on site 2 of O's 4 kinds (2 Hf and 1 Zr at a mean 2.11 Å in the crystal). DD-r²SCAN's, HISS's and r²SCAN's rest on an extended curve.", "HSE06": 0.0, "DD-r²SCAN": 0.02, "HISS": 0.0}, {"member": "Mg_Hf–Ti_Hf", "note": "-1 is never the stable charge. Its own record has further notes. Its 0 is a form that was reached from a neighbouring charge, 0.55 eV (10% of the gap) under the search's, and other members may have such a form uncounted. HSE06's and HISS's rest on an extended curve. In r²SCAN the carrier moves to other atoms on the way to the conduction band, and the curves follow it.", "HSE06": 0.0}, {"member": "Al_Hf–Ti_Hf", "note": "Its own record has further notes."}, {"member": "Al_Zr–Ti_Hf", "note": "Its own record has further notes."}, {"member": "Sc_Hf–Ti_Hf", "note": "Its own record has further notes."}, {"member": "Ga_Hf–Ti_Hf", "note": "Its own record has further notes."}, {"member": "Ti_Hf–Y_Hf", "note": "Its own record has further notes."}, {"member": "La_Hf–Ti_Hf", "note": "Its own record has further notes."}, {"member": "La_Zr–Ti_Hf", "note": "Its own record has further notes."}]}, {"quantity": "the classical barrier to capturing a hole, in eV, where the level is in the gap and the curves give one under 2.5", "methods_and_checks": ["DFT, in supercells of 120 to 224 sites, with the screened hybrid HSE06, r²SCAN with 1/ε∞ of exact exchange (DD-r²SCAN), the middle-range hybrid HISS and plain r²SCAN. Each has its own band edges and its own curves, along the line between the two charges' minima. A small v is a vacancy. These missed their lab check: half of 16 in HSE06 were 0.12 to 2.3 eV where the measured activation energy is under 0.09, so a high one doesn't show that the real capture is slow."], "members": [{"member": "Ti_Hf"}, {"member": "F_O–Ti_Hf", "note": "It lies on site 2 of O's 4 kinds (2 Hf and 1 Zr at a mean 2.11 Å in the crystal). HSE06's is over 2.5."}, {"member": "Mg_Hf–Ti_Hf", "note": "-1 is never the stable charge. Its own record has further notes. Its 0 is a form that was reached from a neighbouring charge, 0.55 eV (10% of the gap) under the search's, and other members may have such a form uncounted."}, {"member": "Al_Hf–Ti_Hf", "note": "Its own record has further notes. HSE06's, DD-r²SCAN's and r²SCAN's rest on an extended curve.", "HSE06": 0.05, "DD-r²SCAN": 0.0}, {"member": "Al_Zr–Ti_Hf", "note": "Its own record has further notes. HSE06's, DD-r²SCAN's and r²SCAN's rest on an extended curve.", "HSE06": 0.02, "DD-r²SCAN": 0.0, "HISS": 0.0}, {"member": "Sc_Hf–Ti_Hf", "note": "Its own record has further notes. HSE06's, DD-r²SCAN's and r²SCAN's rest on an extended curve.", "HSE06": 0.04, "DD-r²SCAN": 0.0}, {"member": "Ga_Hf–Ti_Hf", "note": "Its own record has further notes. HSE06's, DD-r²SCAN's and r²SCAN's rest on an extended curve.", "HSE06": 0.02, "DD-r²SCAN": 0.0, "HISS": 0.0}, {"member": "Ti_Hf–Y_Hf", "note": "Its own record has further notes. HSE06's, DD-r²SCAN's and r²SCAN's rest on an extended curve.", "HSE06": 0.05, "DD-r²SCAN": 0.0}, {"member": "La_Hf–Ti_Hf", "note": "Its own record has further notes. HSE06's, DD-r²SCAN's and r²SCAN's rest on an extended curve.", "HSE06": 0.04, "DD-r²SCAN": 0.0}, {"member": "La_Zr–Ti_Hf", "note": "Its own record has further notes. HSE06's, DD-r²SCAN's and r²SCAN's rest on an extended curve.", "HSE06": 0.02, "DD-r²SCAN": 0.0, "HISS": 0.0}]}]}